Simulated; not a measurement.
{"title": "A matched pair for the selective deposition of HfO₂: Hf(NMe₂)₄, with no inhibitor, on W(110) and on chlorinated Si₃N₄", "precursor": "Hf(NMe₂)₄ [tetrakis(dimethylamido)hafnium]", "series": ["Selective deposition: Hf(NMe₂)₄ [tetrakis(dimethylamido)hafnium], with no inhibitor, on two surfaces. The first is bare W(110), and the second is each member in turn"], "method": "Plane-wave PAW DFT, on periodic slabs. Learned potentials quenched any glass and proposed the poses and paths, and r²SCAN+rVV10 refined the lowest, so it gives the structures, bond lengths and charges. The other functionals' energies are single points on those structures, with hybrids only where the slab has a gap. A lower pose or path may exist, and only a few sorts of first reaction were searched.", "known_errors": "Such calculations failed our test of whether they predict a measured selectivity. A kinetic rule, which we fixed beforehand, turned their energies into a call of growth on one surface, on the other, or with no selectivity. It was right for 22 of 50 published cases (44%), where always saying “no selectivity” is right for 25. Of the 25 selective cases it got 6 and had 3 backwards, and it called 9 of the other 25 selective. Where all the functionals agreed it was right for 19 of 38. On 24 further cases it got 11, as does that same guess. This tests the slabs, the energies and that rule together, and says nothing of any one energy's accuracy. The simpler comparisons of rates that are given here weren't tested themselves, and neither they nor the methods' agreement should be read as a forecast of whether or where a film grows. Each surface is one small, ideal patch, which is taken to stay as it is. A rate is that of the most reactive site that was found, however scarce, so a face with few such sites can seem as reactive as one with many. Steps, grain boundaries, dirt, later reactions, the precursor's decomposition in the gas and the growth of nuclei are left out, so a ratio of first steps' rates isn't a film's selectivity. This method's transition states missed our check against measurements: r²SCAN+rVV10 put 18 of 19, mostly of small molecules on silicon and metals, lower against the gas than experiments do, and was off by 0.38 eV on average (76% of their mean size, or 3.7 decades in a rate at 250 °C), and rev-vdW-DF2 by 0.30 eV (59%). A second check judged r²SCAN+rVV10's mean errors by pass marks that we fixed beforehand. Its measurements are mostly of small molecules, and its desorptions mostly of weakly bound ones, near 200 K. The 55 free-energy barriers to desorption from metals were 22% off, mostly too high, which passes, but is no better than guessing one value for all (rev-vdW-DF2 was 30% off, mostly too low, and misses). Without Au and Ag r²SCAN+rVV10's error is 32%, which would miss. The 31 on bare oxides and graphite were 18% off, which passes (rev-vdW-DF2 was 29% off, and misses). The 20 prefactors of desorption were 1.5 decades off, mostly too high, which only just passes, but is no better than guessing one value for all. The 16 free-energy barriers to a first reaction on metals were 26% off, mostly too low, which misses (rev-vdW-DF2 was 26% off, mostly too low, and misses). The 14 free-energy barriers to a layer's decomposition on metals were 51% off, mostly too high, which misses, and is no better than guessing one value for all (rev-vdW-DF2 was 50% off, and misses). The worst was four times too high, in a perfect layer that left its fragments no free site, and 3 more layers gave no value. The 10 chances that a precursor reacts at a collision were 4.2 decades off, too high in 8, which misses, and is no better than guessing one value for all (rev-vdW-DF2 was 4.0 decades off, too high in 8, and misses). About half of those references are our estimates from the dose that saturates a face, whereas the calculation is for its best site. The 12 chances that H₂ or CH₄ reacts at a collision with a metal were 1.6 decades off, too high in 12, which passes (rev-vdW-DF2 was 1.0 decades off, too high in 10, and passes). The 43 full layers' densities were 27% off, which misses. On metals the outcome was right for 42 of 43 molecules that react on heating, and 18 of 27 that leave whole, which misses. Another 5 of its slowest cases hadn't ended. No rate was checked for a precursor of Mo, Ru or Hf, on a native oxide, or for any precursor on a layer.", "definitions": "Energies are electronic ones, in eV, with no zero-point term. A binding energy, a top and a reaction energy count from the surface and the molecule apart, and are negative where they lie lower. A reaction's top is its highest saddle, or what stands in for one, and its products may lie higher still. Its barrier is that top above the whole molecule's bound state, as it's given. No barrier was searched between that state and the gas or a path's start, so the desorption barrier is taken as the binding's size. A reaction's values are those of the site where its path was followed, and its product may lie lower at another. A table of the fastest reaction's rates takes each method's own fastest at each temperature. A star marks what is bound to the surface, and ·H a molecule or ligand that has taken up a hydrogen.", "rates": {"about": "Rates are by transition-state theory, from each named method's energies on r²SCAN+rVV10's structures, with a value for each temperature. The spread is the range of the methods' logarithms. rev-vdW-DF2 and optB88-vdW are close kin, so their agreement shows little. Gases are ideal, with their translation, rigid rotation, symmetry number and spin. Calculated vibrations are r²SCAN+rVV10's harmonic ones, of the whole molecule and of the surface's light atoms that it engages. A small imaginary one counts as real, and any under 50 cm⁻¹ is raised to that. Estimated vibrations come from a rule of ours, which turns a gas's rigid motions into soft vibrations and is fitted to calculated ones, so their prefactors are only typical ones. On 919 calculated states, most of them outside that fit, it misses the free energy's thermal part by 12% on average (about 13-fold in a rate at 280 °C), and by far more with bulky ligands, so it's shifted to match a like calculated state where there is one. Every site is taken to cover 0.2 nm², to match the calculated one, to ignore its neighbours and to trap each molecule that strikes it while it's empty. Desorption follows from that by detailed balance. “At once” marks a constant over kT/h, about 10¹³ s⁻¹, where this theory fails and no spread is given. A reaction's rate is how fast an unreacted site is converted for good, if that were its only reaction. A product can fall back until its by-product leaves, or until a further step uses it up, which is assumed to take a second. Only the time that a site spends unreacted is counted, so a rate can exceed that step's. An H atom that splits off an arriving molecule on a metal is assumed not to return. The rate includes the wait for a molecule, so it can't exceed the collisions, and methods that all reach that limit may still differ on the barrier. Tunnelling, other conformers and a weakly bound molecule's free gliding are left out, so the spread isn't the whole error. These are single steps on an ideal face, and not rates of growth.", "celsius": [150, 250, 350], "pressures_Pa": {"precursor": 10}}, "surfaces": {"W(110)": {"is": "bare W(110)", "work_function_eV": {"r²SCAN+rVV10": 4.99}}, "chlorinated Si₃N₄": {"is": "β-Si₃N₄(0001) with 6.0 Cl and 6.0 NH per nm²", "note": "The crystal's own narrow channels run straight through the slab, to its held back. Its lowest empty level lies at its back.", "slab's_band_edges_from_the_vacuum_eV": {"r²SCAN+rVV10": {"highest_filled": -6.46, "lowest_empty": -1.82}, "HSE06-D3(BJ)": {"highest_filled": -7.08, "lowest_empty": -2.04}}}}, "precursor_on_the_clean_surfaces": {"W(110)": {"cell": "1.13 nm², 64 atoms before the gas, 3×3 k-points and 510 eV", "whole_molecule": {"held_by": "3 bonds between its Hf and the face's W and 3 bonds between its N and the face's W", "shortest_distances_Å": {"its Hf to the face's W": 2.97, "its N to the face's W": 2.3}, "its_most_stretched_bond": "Hf–N, by 7%", "bader_charge_of_the_bound_molecule_e": -0.37, "binding_energy_eV": {"r²SCAN+rVV10": -4.02, "rev-vdW-DF2": -3.41, "optB88-vdW": -3.36, "spread": "0.66 eV (16%)"}, "vibrations": "calculated", "desorption": {"log10_prefactor_per_second_at_250_C": 23.8, "log10_rate_constant_per_second": {"r²SCAN+rVV10": [-23.7, -14.6, -8.5], "rev-vdW-DF2": [-16.6, -8.8, -3.6], "optB88-vdW": [-15.9, -8.3, -3.2], "spread": [7.8, 6.3, 5.3]}}}, "fastest_reaction_by_r²SCAN+rVV10_at_250_C": {"equation": "Hf(NMe₂)₄ → C₈H₂₃HfN₄* + H*, by C–H scission", "sort": "scission of one of its C–H bonds", "lengths_at_its_top_Å": {"C–H, parting": 1.48}, "bader_charge_of_the_gas's_atoms_at_its_end_e": -1.24, "barrier_eV": {"r²SCAN+rVV10": 0.4, "rev-vdW-DF2": 0.37, "optB88-vdW": 0.44, "spread": "0.07 eV (18%)"}, "top_eV": {"r²SCAN+rVV10": -3.62, "rev-vdW-DF2": -3.04, "optB88-vdW": -2.92, "spread": "0.70 eV (19%)"}, "reaction_energy_eV": {"r²SCAN+rVV10": -4.89, "rev-vdW-DF2": -4.13, "optB88-vdW": -3.96, "spread": "0.93 eV (19%)"}, "vibrations": "calculated", "log10_prefactor_per_second_at_250_C": 13.2}, "log10_rate_of_the_fastest_reaction_per_site_per_second": {"r²SCAN+rVV10": [4.1, 4.1, 4.0], "rev-vdW-DF2": [4.1, 4.1, 4.0], "optB88-vdW": [4.1, 4.1, 4.0], "spread": [0.0, 0.0, 0.0]}, "other_reactions": [{"equation": "Hf(NMe₂)₄ → Hf(NMe₂)₃* + NMe₂*", "doubts": ["Some of these results are doubtful; see the notes after them."], "r²SCAN+rVV10": {"top_eV": -3.58, "reaction_energy_eV": -4.24}, "notes_on_the_results": {"doubts": ["At 250 °C its product mostly falls back.", "One of its bonds parts where no saddle was located, so its saddle is that of another stage."]}}]}, "chlorinated Si₃N₄": {"cell": "1.50 nm², 141 atoms before the gas, 1×1 k-points and 510 eV", "whole_molecule": {"held_by": "no bond or hydrogen bond, going by distances", "shortest_distances_Å": {"its H to the face's Cl": 2.81}, "bader_charge_of_the_bound_molecule_e": 0.01, "binding_energy_eV": {"r²SCAN+rVV10": -0.61, "rev-vdW-DF2": -0.52, "optB88-vdW": -0.79, "HSE06-D3(BJ)": -0.69, "ωB97M-V": -0.69, "spread": "0.27 eV (44%)"}, "vibrations": "calculated", "desorption": {"log10_rate_constant_per_second": {"r²SCAN+rVV10": ["at once", "at once", "at once"], "rev-vdW-DF2": ["at once", "at once", "at once"], "optB88-vdW": [11.0, 12.6, "at once"], "HSE06-D3(BJ)": [12.2, "at once", "at once"], "ωB97M-V": [12.1, "at once", "at once"]}}}, "fastest_reaction_by_r²SCAN+rVV10_at_250_C": {"equation": "Cl* + Hf(NMe₂)₄ → NMe₂* + HfCl(NMe₂)₃", "sort": "a swap of its NMe₂ for the face's Cl", "lengths_at_its_top_Å": {"Cl–Si, parting": 2.32, "Hf–Cl, forming": 2.73, "N–Si, forming": 2.37}, "barrier_eV": {"r²SCAN+rVV10": 2.0, "rev-vdW-DF2": 2.03, "optB88-vdW": 2.03, "HSE06-D3(BJ)": 2.09, "ωB97M-V": 1.94, "spread": "0.15 eV (7%)"}, "top_eV": {"r²SCAN+rVV10": 1.39, "rev-vdW-DF2": 1.51, "optB88-vdW": 1.24, "HSE06-D3(BJ)": 1.41, "ωB97M-V": 1.25, "spread": "0.27 eV (19%)"}, "reaction_energy_with_the_by_product_in_the_gas_eV": {"r²SCAN+rVV10": -0.88, "rev-vdW-DF2": -0.76, "optB88-vdW": -0.81, "HSE06-D3(BJ)": -0.83, "ωB97M-V": -0.94, "spread": "0.18 eV (20%)"}, "desorption_barrier_of_the_by_product_eV": {"r²SCAN+rVV10": 0.56, "rev-vdW-DF2": 0.5, "optB88-vdW": 0.72, "HSE06-D3(BJ)": 0.66, "ωB97M-V": 0.64, "spread": "0.22 eV (39%)"}, "vibrations": "calculated", "log10_prefactor_per_second_at_250_C": 8.6}, "log10_rate_of_the_fastest_reaction_per_site_per_second": {"r²SCAN+rVV10": [-24.7, -21.2, -18.9], "rev-vdW-DF2": [-26.1, -22.4, -19.9], "optB88-vdW": [-22.9, -19.8, -17.7], "HSE06-D3(BJ)": [-24.9, -21.4, -19.0], "ωB97M-V": [-23.1, -19.9, -17.8], "spread": [3.2, 2.6, 2.2]}}}, "comparison": {"about": "These are calculated steps on ideal slabs, and no forecast of whether or where a film grows, even where the methods agree. A rule that we built on such steps called 22 of 50 published cases of selective deposition rightly (44%), where always saying “no selectivity” gets 25. What follows comes from the same states as the rates above. The precursor's uptake is how often an empty site gains it for at least a second. Where the bound molecule stays that long, every collision is assumed to count, less any that a calculated saddle before that state turns back. Otherwise it's the collisions times the chance of its likeliest reaction that leaves its central atom there. It has a range where a product can fall back or carry that atom off, or where the whole molecule, if it ignored its neighbours, would fill most sites but leaves within a second, as the further step that uses that state up takes a second or no time. Where r²SCAN+rVV10 has a by-product leave within that second, its calculated exit is the further step, and gives no range.", "at_250_C": "By r²SCAN+rVV10, on W(110) the precursor binds by 4.0 eV and stays, and is assumed to be taken up at every collision, which is an upper limit, as any barrier on its way in is left out. On chlorinated Si₃N₄ the precursor soon desorbs, and has no reaction, as far as our few DFT runs show, that leaves its central atom there."}, "run_times": {"about": "Measured hours of all the calculations that this pair draws on, most of which other records share. A card is a GPU.", "programs": ["dft", "dft", "PET-MAD-S 1.6.0", "dft-python", "simple-dftd3 1.7"], "r²SCAN+rVV10": {"core_hours": 383.67}, "rev-vdW-DF2": {"core_hours": 18.3}, "optB88-vdW": {"core_hours": 14.36}, "HSE06-D3(BJ)": {"core_hours": 17.43}, "ωB97M-V": {"core_hours": 47.4, "card_hours": 0.01}, "searches, and other runs": {"core_hours": 181.61, "card_hours": 0.08}}}